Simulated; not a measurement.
{"molecule": "AsI2", "what": "The cross section and rate for the ionisation of arsenic diiodide by electrons, with its polarisability, in the gas", "formula": "AsI2", "about": "Each species is calculated as one molecule in vacuum, in its lowest form found. Molecules are chosen to fill series, and some have never been made.", "series": ["The ions of MI2, in the gas", "The ions of AsX2, in the gas", "The ions of AsH₂₋ₙIₙ, in the gas", "The ions of AsIₙ, in the gas"], "method": {"structure": "The lowest form found of the neutral, a doublet, from starts that the learned potential OrbMol-v2 proposed. It was relaxed in ωB97X-D3(BJ), in PySCF.", "cross_section": "The binary-encounter-Bethe (BEB) model of Kim and Rudd (Phys. Rev. A 50, 3954), a formula with no fitted constant, on the binding and kinetic energies of Hartree–Fock orbitals from PySCF 2.15.1. Those are in def2-TZVP. The level with the largest share (88%) of the orbital that ωB97X-D3(BJ)'s ion lacks is moved to ωB97M-V's vertical ionisation energy, as is any that lies above that, and the others keep Hartree–Fock's energies, which are often too deep. The rates depend strongly on those levels, so they're rougher than the peak. It's the total over all the ions that a collision gives, but leaves out excitation followed by autoionisation. Orbitals of like energies are listed together. Atoms beyond Ne have that basis uncontracted, and SBKJC core potentials, after Huo and Kim (Chem. Phys. Lett. 319, 576). Ionisation from those cores is left out.", "on_G₀W₀'s_levels": "The same sum, on ωB97X-D3(BJ)'s orbitals in that basis, with their binding energies from PySCF's G₀W₀ (density-fitted, by analytic continuation), and with no level moved. Each estimates a band of the photoelectron spectrum, without spin–orbit coupling, though beyond about 20 eV a real band often breaks up into satellites. Levels that DFT puts deeper than 40 eV only keep DFT's energies, and are marked so. A level's make-up is Löwdin's, in the free atoms' orbitals. Each spin has levels of its own, which only roughly stand for the ion's multiplets.", "dipole_and_polarisability": "ωB97M-V without its VV10 term, in PySCF, with all electrons in x2c-TZVPPall and diffuse functions. The polarisability is the electronic part alone, from the dipole in small static fields."}, "checks_against_measurements": ["On 13 measured peak cross sections of main-group molecules (etchants, CO2 and halides of Si, Ga, Ge and Sn), BEB on Hartree–Fock's levels is off by a mean of 1.54 Å² (20.6%), and it misses the limits that were set beforehand (20% in values, 50% in their differences, and 85% of those with the right sign). Its mean signed error is -9.8%, and its largest is 3.71 Å². Its differences between related molecules are 38% off, and 10 of the 11 that are clearly not zero have the right sign. On those 13, BEB on G₀W₀'s levels is off by 22.7%, and misses the limits too. On 7 more (alcohols, oxides of nitrogen and C2H2), which are too few to judge, the two are off by 12.5% and 20.6%, or 16.1% and 19.5% with a rough value for SiMe4.", "The rates, and the cross sections away from the peak, aren't checked.", "On 240 measured photoelectron bands up to 20 eV, of 50 small closed-shell molecules with no metal (matched in order), G₀W₀ is off by a mean of 0.24 eV (1.6%) and at most 1.0 eV, which passes the limit of 3% that was set beforehand. On 58 measured first bands of closed shells, many with heavy atoms, G₀W₀ is off by a mean of 0.15 eV (1.3%) and at most 0.5 eV, which passes the limit of 3% that was set beforehand. Radicals' aren't checked.", "On 16 measured polarisabilities (of hydrides, halides, three metallocenes and OsO4), ωB97M-V is off by a mean of 0.31 Å³ (3.6%), which passes the limit of 6% that was set beforehand, as do its trends. It had no case like this one, so this counts as unchecked."], "vertical_ionisation_energy_eV": {"ωB97M-V": 8.16, "PBE0-D3(BJ)": 8.06, "r²SCAN-D4": 8.0, "B2GP-PLYP-D3(BJ)": 7.95, "CCSD(T)": 7.96}, "Hartree–Fock_orbitals_[binding_eV,kinetic_eV,electrons]": [[9.0, 15.3, 1, "moved to the ionisation energy"], [10.0, 14.3, 3], [10.2, 13.6, 2], [10.7, 13.3, 1], [11.0, 11.7, 1], [12.2, 12.0, 2], [12.6, 11.7, 1], [12.8, 13.5, 2], [19.1, 11.8, 1], [20.8, 12.1, 1], [24.4, 10.5, 2], [25.8, 8.6, 1], [26.4, 8.3, 1]], "BEB_cross_section_Å²": {"10 eV": 0.31, "12 eV": 1.76, "15 eV": 4.67, "20 eV": 8.38, "30 eV": 12.4, "50 eV": 14.4, "70 eV": 14.1, "100 eV": 12.7, "200 eV": 9.14, "500 eV": 4.96, "1000 eV": 2.91}, "its_peak": {"eV": 53, "Å²": 14.4}, "BEB_rate_coefficient_for_Maxwellian_electrons_m³_per_s": {"kT = 2 eV": {"value": 8.8e-16, "with_the_methods'_highest_and_lowest_ionisation_energies": [8.8e-16, 9.3e-16]}, "kT = 3 eV": {"value": 5.9e-15, "with_the_methods'_highest_and_lowest_ionisation_energies": [5.9e-15, 6.1e-15]}, "kT = 5 eV": {"value": 3.2e-14, "with_the_methods'_highest_and_lowest_ionisation_energies": [3.2e-14, 3.2e-14]}, "kT = 10 eV": {"value": 1.3e-13, "with_the_methods'_highest_and_lowest_ionisation_energies": [1.3e-13, 1.3e-13]}}, "on_G₀W₀'s_levels": {"G₀W₀_levels_[binding_eV,kinetic_eV,electrons,make-up]": [[8.3, 15.5, 1, "56% As 4p, 43% I 5p"], [9.6, 14.5, 2, "100% I 5p"], [9.9, 14.0, 3, "85% I 5p"], [10.2, 13.4, 1, "100% I 5p"], [10.7, 11.6, 1, "82% I 5p"], [11.6, 11.9, 3, "60% I 5p, 34% As 4p"], [12.3, 13.6, 2, "64% I 5p, 29% As 4p"], [17.6, 12.1, 1, "54% As 4s, 28% I 5s"], [18.4, 12.3, 1, "51% As 4s, 35% I 5s"], [21.3, 10.7, 2, "90% I 5s"], [22.6, 8.6, 2, "62% I 5s, 28% As 4s"]], "BEB_cross_section_Å²": {"10 eV": 0.39, "12 eV": 2.14, "15 eV": 5.37, "20 eV": 9.3, "30 eV": 13.6, "50 eV": 15.7, "70 eV": 15.2, "100 eV": 13.7, "200 eV": 9.76, "500 eV": 5.27, "1000 eV": 3.09}, "its_peak": {"eV": 52, "Å²": 15.7}, "BEB_rate_coefficient_for_Maxwellian_electrons_m³_per_s": {"kT = 2 eV": 1e-15, "kT = 3 eV": 6.8e-15, "kT = 5 eV": 3.6e-14, "kT = 10 eV": 1.5e-13}, "agreement": "Its first level, at 8.32 eV, is 1% above ωB97M-V's vertical ionisation energy without its spin–orbit shift. Its peak is 9% above that on Hartree–Fock's levels, and its rate at kT = 3 eV is 15% above theirs."}, "in_ωB97M-V": {"dipole_moment_D": 0.88, "mean_polarisability_Å³": 15.6}, "atoms_in_ωB97X-D3(BJ)_Å": "As 0.000 0.000 0.000; I 1.292 -1.957 0.834; I -2.276 -0.552 0.842", "run_times": ["ωB97X-D3(BJ) relaxations of a neutral species, with its vibrations, and its single points in four functionals and with spin–orbit coupling, and its ions at that structure, its Hartree–Fock orbitals and its dipole in small fields, in PySCF (3 atoms): 525 s on 4 vCPUs (AMD EPYC).", "ωB97X-D3(BJ) single points of a neutral and its cation, with the neutral's Hartree–Fock orbitals and G0W0 levels, in PySCF (3 atoms): 72 s on 4 vCPUs (AMD EPYC)."]}